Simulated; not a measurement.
{"formula": "ZnGa4As4S", "space_group": "R3m", "property": "point defect", "of": {"defect": "Mg on Ga's site", "site": ["Ga", "3a", 0, 0, 0.3978]}, "method": {"name": "r²SCAN supercell at one k-point, searched from several starting structures in PBEsol, corrected for its size, and set against HSE06's band edges", "program": "VASP 6.6.1, with our DFT code for the band edges and the permittivity, and pydefect 0.10.1 for the correction", "known_error": "Twenty-four acceptors' levels were 0.26 eV from measured ones on average, and mostly too deep; formation energies were 0.5 eV off for Schottky and Frenkel pairs, nearly all in halides, and a like calculation of neutral oxygen vacancies was 0.8 eV off."}, "notes": ["Only the nearest neighbours are listed, so longer bonds may be left out."], "values": {"host_band_gap_eV": 1.42, "stable_charges": [0, -1], "transition_levels": [{"charges": "0/-1", "above_valence_band_eV": 0.04, "below_conduction_band_eV": 1.39, "kind": "shallow acceptor"}], "formation_energy_with_fermi_level_at_valence_band_top_eV": {"0": 0.98, "-1": 1.01}, "formation_energy_with_fermi_level_in_mid_gap_eV": 0.3, "growth_for_these_energies": {"favours_the_defect": "most", "chemical_potentials_from_elements_at_0_K_eV": {"Mg": -1.61, "Ga": -0.68}, "in_equilibrium_with": ["the phases into which the crystal would decompose, in its place", "solid GaAs from the Materials Project", "solid ZnS from the Materials Project", "solid Zn₃As₂ from the Materials Project", "solid ZnAs₂ from the Materials Project", "solid MgS from the Materials Project"]}}, "structure": {"cell": {"a": 3.977, "c": 48.6}, "sites": [["Zn", "3a", 0, 0, 0], ["Ga", "3a", 0, 0, 0.1994], ["Ga", "3a", 0, 0, 0.3978], ["Ga", "3a", 0, 0, 0.6003], ["Ga", "3a", 0, 0, 0.7985], ["As", "3a", 0, 0, 0.1486], ["As", "3a", 0, 0, 0.5496], ["As", "3a", 0, 0, 0.7477], ["As", "3a", 0, 0, 0.9505], ["S", "3a", 0, 0, 0.3501]], "relaxed_in": "r²SCAN", "starting_structure": "a calculated one, made by putting other elements into a structure from the Materials Project or the Crystallography Open Database and relaxing it with the learned potential PET-OMat"}, "ground_state": {"method": "r²SCAN", "program": "our DFT code", "energy_above_hull_meV_per_atom": 22, "magnetic_order": "none"}, "notes_on_the_results": {"notes": ["Charges from +1 to −1 were calculated, in a supercell of 70 atoms whose images lie 10.5 Å apart. There, at one mean-value k-point, away from Γ, VASP relaxed ten defect structures with PBEsol, and then, with r²SCAN, the best at each charge that the defect held. A relaxation stops, often at its first step in the second functional, once it is predicted to gain under 4 meV more in the first or 8 meV in the second, and that gain is counted. One that runs out of steps may have up to 50 meV left. The size correction (after Kumagai and Oba) uses a static permittivity of 12.3 to 12.8 by axis. Of three sites it is on the one that is lowest at a charge of −1, by 0.58 and 0.76 eV in PBEsol. Its other charges were started only there, and on another site its levels may differ. Of the four sites that Ga has, only three were calculated.", "Aligned by the mean electrostatic potential, HSE06's valence-band top lies 0.16 eV below r²SCAN's, and its conduction-band bottom 0.24 eV above r²SCAN's, whose gap is 1.02 eV with the supercell's settings. Unless it is said below, a deep level stays put while those edges move, so its depth changes by that edge's shift.", "The level (0/−1) is shallow: no deeper state of its hole was found by a search that began in PBEsol, and a hydrogen-like model with a calculated band mass of 0.43 free-electron masses binds it by roughly 0.037 eV.", "At a charge of −1, it has 1 S at 2.37 Å and 3 As at 2.52 Å, where Ga had 1 S at 2.32 Å and 3 As at 2.43 Å.", "These energies put the crystal 22 meV per atom above its competing phases of other formulas, which is within the functional's error, so it is taken as level with them, which narrows the chemical potentials' range or fixes them.", "With the Fermi level less than 0.41 eV below the conduction-band bottom its energy is below zero, so it would form until it had pushed the Fermi level back.", "The remaining notes are on the crystal's structure and ground state.", "At its size, the gap in r²SCAN is typically 20 to 40% too narrow, by our tests, and can be under half the real one."]}, "run_times": {"this_property": ["Our DFT code, r²SCAN single point (10 atoms, 49 k-points): 7 s on 4 vCPUs (Intel Xeon 6975P-C).", "Our DFT code, HSE06 single point with band energies (10 atoms, 100 k-points, bands at 2 k-points): 1.9 min on 16 vCPUs (AMD EPYC).", "Our DFT code, r²SCAN single point with band energies (10 atoms, 100 k-points, bands at 4 k-points): 11 s on 4 vCPUs (AMD EPYC).", "Our DFT code, r²SCAN DFPT Γ-point phonons, permittivity and Born charges with their ground state (10 atoms, 121 k-points, 484-point k-mesh for the density and further k-points of its own for the field's response): 3.0 min on 16 vCPUs (AMD EPYC).", "pydefect, finite-size charge corrections, 9 runs: 2 s each on 4 vCPUs, summing to 18 s.", "Its runs, timed or not, include those on the perfect crystal, and any on an element, but not those behind its hull of competing phases."]}}